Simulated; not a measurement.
{"formula": "CaZn2N2", "space_group": "P-3m1", "property": "lattice thermal conductivity", "of": {"temperature_K": 600}, "method": {"name": "the phonons' Boltzmann equation with three-phonon, four-phonon and isotope scattering, and wave-like tunnelling between branches, on forces from r²SCAN", "program": "The DFT code, phono3py 4.13 and FourPhonon 1.3, with our own scripts for the force constants", "known_error": "In our test of r²SCAN near 300 K on 7 crystals with such strongly damped phonons, it was typically a factor of 1.4 from the measured value, and mostly too low."}, "notes": ["The crystal is taken as perfectly ordered, and any mixing of its elements on one kind of site, as in a solid solution, would usually lower the conductivity, and greatly if their masses differ widely.", "The conductivity is a mean over directions, for the perfect lattice as it is at 0 K, whether or not that survives to this temperature.", "The force constants were fitted to the forces in 114 randomly displaced supercells, with Born charges found by perturbation theory with r²SCAN.", "The strongest bonds set the cubic forces' share, which says little of a loosely held atom.", "The carriers' medians are weighted by the heat that each mode carries, and that of the free path needn't be the product of the other two. These medians follow whichever modes still carry the heat, so more scattering can raise them.", "Branches are counted from the lowest at each wavevector.", "The phonons' mesh has 2,601 wavevectors, and a listed mode's share of the heat is that of all its equivalent wavevectors together. The modes nearest Γ also stand for the longer waves that the mesh misses, so their shares, and those of the lowest frequencies, depend on the mesh.", "Tunnelling between branches is in the conductivity, and is left out of the shares of the heat and of the medians.", "Wavevectors q are in the reciprocal axes of the conventional cell.", "The remaining notes are on the crystal's structure and ground state.", "The gap in r²SCAN is typically 20 to 30% too narrow, by our tests."], "caution": "Some of these results are doubtful; see the notes after them.", "values": {"conductivity_W_per_m_K": 4.6, "conductivity_by_axis_W_per_m_K": {"a": 4.9, "b": 4.9, "c": 3.9}, "isotopically_pure_conductivity_W_per_m_K": 4.6, "conductivity_in_100_nm_grains_W_per_m_K": 3.4, "conductivity_by_axis_within_one_100_nm_grain_W_per_m_K": {"a": 3.6, "b": 3.6, "c": 3.1}, "frequency_below_which_heat_is_carried_in_100_nm_grains_cm-1": {"50%": 108, "90%": 259}, "percent_of_heat_by_the_lowest_three_branches_in_100_nm_grains": 62, "lattice_thermal_diffusivity_mm2_per_s": 1.4, "isochoric_heat_capacity_MJ_per_m3_K": 3.22, "heat_carriers": {"median_free_path_nm": 17, "median_speed_km_per_s": 3.7, "median_lifetime_ps": 4.0, "percent_of_heat_capacity_that_carries_half_the_heat": 0.64}, "frequency_below_which_heat_is_carried_cm-1": {"50%": 78, "90%": 224}, "percent_of_heat_by_frequency_cm-1": {"0 to 50": 31, "50 to 100": 29, "100 to 150": 14, "150 to 200": 12, "200 to 250": 6, "250 to 300": 3, "300 to 350": 1, "over 350": 4}, "percent_of_heat_by_branch": {"1": 17, "2": 29, "3": 26, "4": 7, "5": 7, "6": 2, "7 to 15": 12}, "modes_that_carry_the_most_heat": [{"branch": 3, "at": "q = (1/17, 0, 0)", "equivalent_wavevectors": 6, "frequency_cm-1": 46, "speed_km_per_s": 6.8, "lifetime_ps": 27, "percent_of_heat": 8.7}, {"branch": 2, "at": "q = (1/17, 0, 0)", "equivalent_wavevectors": 6, "frequency_cm-1": 28, "speed_km_per_s": 4.1, "lifetime_ps": 54, "percent_of_heat": 6.2}, {"branch": 1, "at": "q = (1/17, 0, 0)", "equivalent_wavevectors": 6, "frequency_cm-1": 27, "speed_km_per_s": 4.1, "lifetime_ps": 25, "percent_of_heat": 2.8}, {"branch": 2, "at": "q = (1/17, 0, 1/9)", "equivalent_wavevectors": 6, "frequency_cm-1": 40, "speed_km_per_s": 4.3, "lifetime_ps": 25, "percent_of_heat": 2.8}, {"branch": 3, "at": "q = (0, 1/17, 1/9)", "equivalent_wavevectors": 6, "frequency_cm-1": 63, "speed_km_per_s": 6.8, "lifetime_ps": 8.3, "percent_of_heat": 2.3}, {"branch": 1, "at": "q = (1/17, 0, 1/9)", "equivalent_wavevectors": 6, "frequency_cm-1": 35, "speed_km_per_s": 3.7, "lifetime_ps": 24, "percent_of_heat": 1.9}, {"branch": 3, "at": "q = (0, 0, 1/9)", "equivalent_wavevectors": 2, "frequency_cm-1": 39, "speed_km_per_s": 6.3, "lifetime_ps": 19, "percent_of_heat": 1.7}, {"branch": 1, "at": "q = (0, 1/17, 1/9)", "equivalent_wavevectors": 6, "frequency_cm-1": 34, "speed_km_per_s": 3.5, "lifetime_ps": 23, "percent_of_heat": 1.7}], "heat_capacity_weighted_anharmonic_linewidth_percent_of_frequency": 6.4, "cubic_forces_at_classical_thermal_displacements_percent_of_harmonic": 27, "four_phonon_percent_of_heat_carrying_phonons_scattering": 13, "tunnelling_percent_of_conductivity": 8}, "structure": {"cell": {"a": 3.44, "c": 5.977}, "sites": [["Ca", "1a", 0, 0, 0], ["Zn", "2d", "1/3", "2/3", 0.3617], ["N", "2d", "1/3", "2/3", 0.7387]], "relaxed_in": "r²SCAN", "starting_structure": "a calculated one from the Materials Project"}, "ground_state": {"method": "r²SCAN", "program": "dft", "energy_above_hull_meV_per_atom": 0, "magnetic_order": "none"}, "notes_on_the_results": {"notes": ["The conductivity would be 14% higher without four-phonon scattering, and 1% lower in the relaxation-time approximation.", "Our own correction for the longest sound waves, which phono3py's mesh samples poorly, gives 12% of the conductivity.", "The grains' walls are taken to scatter every phonon. The conductivity in grains includes 0.37 W/(m K) of tunnelling, which was calculated again with the walls' scattering added to the modes' widths. The values by axis within one grain include tunnelling.", "Tunnelling isn't calculated again for the mean values without four-phonon scattering and with one isotope of each element, but is held at 0.37 W/(m K).", "By the fitted force constants, the lowest optical mode at Γ is 154 cm⁻¹, moving the atoms mostly perpendicular to c, with 90% of its kinetic energy on Zn; and the lowest mode of the waves that double the cell, at A, is 93 cm⁻¹, moving the atoms mostly perpendicular to c, with 90% of its kinetic energy on Zn and 10% on N. A mode can be low because its atoms are heavy, so these shares needn't show which atom is held most loosely.", "At 600 K its phonons are strongly damped. Heat then also shifts their frequencies, which is left out, and can change the value by a third or more.", "A separate calculation of its harmonic spectrum, by frozen waves, found no imaginary mode at its own wavevectors."]}, "run_times": {"this_property": ["Drawing of randomly displaced supercells: 1 s on 4 vCPUs (Intel Xeon).", "r²SCAN single point, 114 runs: from 7 s (20 atoms, 20 k-points) to 22 s (30 atoms, 18 k-points) on 4 vCPUs (AMD EPYC), summing to 25 min.", "r²SCAN single point, 4 runs (30 atoms): from 10 s (36 k-points) to 14 s (48 k-points) on 16 vCPUs (AMD EPYC), summing to 48 s.", "r²SCAN DFPT permittivity and Born charges with their ground state (5 atoms, 450 k-points, further k-points of its own for the field's response): 35 s on 4 vCPUs (Intel Xeon 6975P-C).", "phono3py and FourPhonon, phonon Boltzmann transport with three-phonon scattering and randomly sampled four-phonon processes, after a fit of force constants to given forces (5 atoms, 2,601 three-phonon q-points): 3.9 min on 16 vCPUs (AMD EPYC).", "Together these used 2.9 vCPU-hours."]}}